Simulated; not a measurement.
{"formula": "RbNaAlF6", "space_group": "P312", "property": "relaxed structure and formation energy", "method": {"name": "r²SCAN", "program": "dft", "known_error": "On oxides and halides in our tests, it missed measured formation enthalpies by 0.07 eV per atom and volumes by 1% on average. Its competing phases and elements may have used any of our builds. Put on one zero, their energies agreed within 0.13 meV per atom in nine of ten, but about one magnetic run in fifty ended in another state."}, "notes": ["A learned potential took the relaxation's first steps, and DFT finished it. No distortion of lower symmetry was looked for, except any that an order of spins or orbitals brings, so the crystal may be unstable against one.", "The hull is built from a list of measured and predicted phases of these elements, in the same method. Most of those were relaxed by a learned potential and then loosely by DFT, which in a few left the potential's cell as it was.", "The states at the Fermi level are averaged over about 0.1 eV.", "The formation energy is relative to bcc Rb, bcc Na, fcc Al and F₂ molecules.", "Our list of phases has no other structure of this formula, so none was compared.", "r²SCAN can give a metal moments that are too large, or that the real one lacks, and can choose the wrong order."], "caution": "Some of these results are doubtful; see the notes after them.", "structure": {"cell": {"a": 5.603, "c": 5.688}, "sites": [["Rb", "1a", 0, 0, 0], ["Na", "1d", "1/3", "2/3", 0.5], ["Al", "1f", "2/3", "1/3", 0.5], ["F", "6l", 0.4104, 0.0631, 0.6804]], "relaxed_in": "r²SCAN", "before_relaxation": {"source": "a calculated one from the Alexandria database", "space_group": "P312", "cell": {"a": 5.716, "c": 5.671}, "sites": [["Rb", "1a", 0, 0, 0], ["Na", "1d", "1/3", "2/3", 0.5], ["Al", "1f", "2/3", "1/3", 0.5], ["F", "6l", 0.4115, 0.0649, 0.6829]]}}, "values": {"formation_energy_eV_per_atom": -3.011, "energy_above_hull_meV_per_atom": 125, "cohesive_energy_eV_per_atom": 4.2, "band_gap_eV": 0.0, "states_at_fermi_level_per_eV_per_atom": 1.3, "unenhanced_sommerfeld_coefficient_mJ_per_K2_per_mol_of_atoms": 3.06, "density_g_per_cm3": 2.68, "volume_Å3_per_atom": 17.19, "magnetic_order": "ferromagnetic", "kind_of_order_is_decided_in_this_method": false, "net_moment_μB_per_formula_unit": 1.0, "dimensions_of_bonding": 3, "is_polar": false, "nearest_neighbours_Å": {"Al–F": 1.8, "Na–F": 2.28, "Rb–F": 2.81}, "neighbours": {"Rb": "6 F at 2.81 Å [RbF₆ octahedron, angles 83 to 106°]", "Na": "6 F at 2.28 Å", "Al": "6 F at 1.80 Å [AlF₆ octahedron, angles 86 to 92°]", "F": "1 Al at 1.80 Å, 1 Na at 2.28 Å and 1 Rb at 2.81 Å"}, "shortest_distances_of_other_pairs_Å": {"Na–Al": 3.24}, "lowest_mixture_of_other_formulas": [{"formula": "Rb2NaAlF6", "space_group": "Fm-3m", "share_of_atoms": 0.37, "formation_energy_eV_per_atom": -3.461, "structure_is_from": "the Materials Project"}, {"formula": "Rb2NaAl3F12", "space_group": "P2_1/m", "share_of_atoms": 0.333, "formation_energy_eV_per_atom": -3.655, "structure_is_from": "the Materials Project"}, {"formula": "Na3AlF6", "space_group": "P2_1/c", "share_of_atoms": 0.185, "formation_energy_eV_per_atom": -3.403, "structure_is_from": "the Materials Project"}, {"formula": "F2", "space_group": "C2/c", "share_of_atoms": 0.111, "formation_energy_eV_per_atom": -0.048, "structure_is_from": "the Materials Project"}], "energy_above_that_mixture_meV_per_atom": 125}, "notes_on_the_results": {"notes": ["Through its 6 F, Na shares edges with 3 Al. Through its 6 F, Al shares edges with 3 Na. That count leaves out Rb.", "The magnetic order is undecided, since the lowest states are too close to rank with confidence.", "The crystal's carriers and moments are those of holes in its anions' p bands. A functional without exact exchange spreads such holes too far, and so can a hybrid on the same symmetric structure. A real crystal would probably trap them, on single anions or in bonds between two, and not be a magnetic metal."]}, "run_times": {"relaxation_and_ground_state": ["The learned potential PET-MAD, first guess at the structure, which DFT may not use (9 atoms): 13 s on 4 vCPUs (AMD EPYC).", "r²SCAN single point, 6 runs: from 9 s (9 atoms, 4×4×4 k-mesh, spin-polarised) to 35 s (9 atoms, 6×6×6 k-mesh, spin-polarised, light settings) on 4 vCPUs (Intel Xeon), summing to 2.5 min.", "r²SCAN single point, 16 runs (spin-polarised): from 9 s (9 atoms, 6×6×6 k-mesh, light settings) to 1.9 min (9 atoms, 768 k-points) on 16 vCPUs, summing to 9.8 min.", "r²SCAN relaxation (9 atoms, 7×7×7 k-mesh, spin-polarised, 6 steps): 18 s on 16 vCPUs (Intel Xeon).", "r²SCAN single point with band energies, 2 runs (9 atoms, 768 k-points, spin-polarised): 29 s (bands at 16 k-points) and 50 s (bands at 193 k-points) on 16 vCPUs (Intel Xeon).", "Together these used 3.2 vCPU-hours."]}}